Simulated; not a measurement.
{"formula": "PbPuV2O8", "space_group": "C2/m", "property": "magnetic ground state among collinear orders", "method": {"name": "r²SCAN", "program": "dft", "known_error": "On compounds of Ce, Yb and the actinides in our tests, it told rightly whether a magnet has a net moment or is an antiferromagnet in 29 of 41, and gave moments to 30 of 43 that have no magnetic order."}, "notes": ["The moments are spins alone, and a site's is that within a sphere whose radius is about 0.4 of its atom's shortest bond.", "The values with spin–orbit coupling rest on a further run, with no atom moved and the spins started along c. All the others leave it out. A small change in an actinide's spin doesn't show that the coupling matters little.", "A partly filled 5f shell has several states in r²SCAN, and a calculation can end in one that is up to 0.1 eV per atom above the lowest, with another gap and another ranking of the magnetic orders.", "The moments on plutonium are the spins alone, without the orbital moment, which opposes the spin and is usually as large or larger. The real moments on plutonium, and their order, may be quite different, or they may vanish.", "r²SCAN puts the filled 5f levels of plutonium too high and the empty ones too low, so the real gap may be much wider than r²SCAN's, as it was by 1.5 to 2 eV in our tests of three dioxides."], "caution": "Some of these results are doubtful; see the notes after them.", "values": {"magnetic_order": "ferromagnetic", "kind_of_order_is_decided_in_this_method": false, "net_moment_μB_per_formula_unit": 4.0, "magnetisation_T": 0.24, "site_moments_μB": {"Pu": 3.5}, "with_spin_orbit": {"sizes_of_spin_moments_μB": {"Pu": 3.34}, "net_spin_moment_μB_per_formula_unit": 3.84}, "without_it_on_the_same_k_points": {"sizes_of_spin_moments_μB": {"Pu": 3.5}, "net_spin_moment_μB_per_formula_unit": 4.0}, "list_of_orders": [{"order": "spins opposed in half of the Pu–Pu pairs at 5.27 Å and none at 7.65 Å", "energy_meV_per_magnetic_atom": -0.2}, {"order": "parallel spins", "energy_meV_per_magnetic_atom": 0}, {"order": "spins opposed in none of the Pu–Pu pairs at 5.27 Å and all at 7.65 Å", "energy_meV_per_magnetic_atom": 0.0}, {"order": "spins opposed in half of the Pu–Pu pairs at 5.27 Å and all at 7.65 Å", "energy_meV_per_magnetic_atom": 0.0}, {"order": "spins opposed in all of the Pu–Pu pairs at 5.27 Å and none at 7.65 Å", "energy_meV_per_magnetic_atom": 0.8}]}, "structure": {"cell": {"a": 8.769, "b": 5.844, "c": 7.648, "beta": 89.98}, "sites": [["Pb", "2a", 0, 0, 0], ["Pu", "2c", 0, 0, 0.5], ["V", "4i", 0.3692, 0, 0.2605], ["O", "4i", 0.243, 0, 0.43], ["O", "4i", 0.2823, 0, 0.0698], ["O", "8j", 0.022, 0.2493, 0.7221]], "relaxed_in": "r²SCAN", "starting_structure": "a calculated one from the Alexandria database"}, "ground_state": {"method": "r²SCAN", "program": "dft", "energy_above_hull_meV_per_atom": 27}, "notes_on_the_results": {"notes": ["By their coarse meshes of k-points, the list's energies can be several meV off.", "Another structure of this formula, one built by analogy with a form of PbThV₂O₈, in space group I-4m2, lies 13 meV per atom below the crystal.", "The magnetic order is undecided, since the lowest states are too close to rank with confidence. One of them has opposed spins and no net moment, and the values are for another.", "No state is clearly lower than this one, of those found from six collinear starts. The list's distances and energies, per Pu, are from rougher runs with fewer k-points, on the structure relaxed from parallel spins. With the full k-points, and relaxed only where that promised a gain, the best other state lies 0.1 meV per Pu lower. That is so slight that parallel spins are shown by convention. In the rougher runs, an opposed order at +1.1 meV per Pu has a gap in r²SCAN that is 0.14 eV wider than parallel spins'. The list leaves out further states, from +1.1 up."]}}